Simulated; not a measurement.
{"formula": "LaVN2", "space_group": "C2", "property": "altermagnetism and spin splitting", "method": {"name": "r²SCAN", "program": "dft", "known_error": "Its classing of a given order agreed with a second analysis for all 137 antiferromagnets in our tests, so it is as sure as the calculated order and structure."}, "notes": ["These values belong to the calculated collinear order, which may well not be the real one, and another order would have others.", "The remaining notes are on the crystal's structure and ground state.", "r²SCAN can give a metal moments that are too large, or that the real one lacks, and can choose the wrong order."], "caution": "The crystal's structure or ground state is in some doubt; see the notes after the results.", "structure": {"cell": {"a": 9.565, "b": 5.703, "c": 6.626, "beta": 90.18}, "sites": [["La", "2a", 0, 0, 0], ["La", "4c", 0.1715, 0.4837, 0.6611], ["V", "2b", 0, 0.0491, 0.5], ["V", "4c", 0.1974, 0.4522, 0.1576], ["N", "4c", 0.0746, 0.2479, 0.316], ["N", "4c", 0.1505, 0.9175, 0.6384], ["N", "4c", 0.2354, 0.7462, 0.0393]], "relaxed_in": "r²SCAN", "starting_structure": "a calculated one from the Alexandria database"}, "values": {"is_altermagnet": false, "largest_spin_moment_within_a_sphere_μB": 1.06}, "ground_state": {"method": "r²SCAN", "program": "dft", "energy_above_hull_meV_per_atom": 57, "magnetic_order": "antiferromagnetic"}, "notes_on_the_results": {"notes": ["In the calculated order, spins are parallel out to 3.68 Å, and opposed in all of the V2–V2 pairs at 4.31 Å and in all at 5.45 Å. That leaves out the V atoms with smaller moments. An element's sites are numbered as they come in the structure. The real crystal's pattern can be another.", "It isn't an altermagnet, since a translation takes one spin's atoms to the other's, which makes the two spins' bands the same at every k-point. None of the orders that were searched is one.", "The remaining notes are on the crystal's structure and ground state.", "The crystal's relaxation began in space group P3_121 with 12 atoms in the primitive cell, and didn't keep that symmetry.", "Against the structure on which the magnetic orders were first compared, the lowest one's relaxation strains the crystal by up to 2.1% and shifts atoms by up to 0.20 Å."]}}